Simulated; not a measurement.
{"formula": "Na3VO3Se", "space_group": "R3c", "property": "spin–orbit splittings at the band edges", "method": {"name": "r²SCAN with spin–orbit coupling", "program": "dft", "known_error": "In our tests on 11 semiconductors with no atom heavier than tellurium, r²SCAN's split-off energies were typically 5% under the measured ones (in Carrier and Wei, arXiv:cond-mat/0403409), while its gaps are usually too narrow, and its spin splittings have had only one test against measurement (Sakano et al., arXiv:1205.3005)."}, "notes": ["The bands, and so the gap, were made self-consistent with spin–orbit coupling, with no atom moved.", "The remaining notes are on the crystal's structure and ground state.", "In a chromate or an alkali metal's vanadate, the gap in r²SCAN can be too wide, as four were by 15 to 23% in our tests."], "structure": {"cell": {"a": 8.665, "c": 12.248}, "sites": [["Na", "18b", 0.0025, 0.3187, 0], ["V", "6a", 0, 0, 0.2866], ["O", "18b", 0.147, 0.4809, 0.4944], ["Se", "6a", 0, 0, 0.0936]], "relaxed_in": "r²SCAN", "starting_structure": "a calculated one, made by putting other elements into a structure from the Materials Project or the Crystallography Open Database and relaxing it with the learned potential PET-OMat"}, "values": {"r²SCAN_gap_without_the_coupling_eV": 3.16, "r²SCAN_gap_with_the_coupling_eV": 3.08, "valence_top_at": "Γ", "conduction_bottom_at": "Γ", "valence_spin_splitting_meV": 0, "valence_spin_splitting_coefficient_α_eV_Å": "under 0.05", "conduction_spin_splitting_meV": 0, "conduction_spin_splitting_coefficient_α_eV_Å": "under 0.05"}, "ground_state": {"method": "r²SCAN", "program": "dft", "energy_above_hull_meV_per_atom": 0, "magnetic_order": "none"}, "notes_on_the_results": {"notes": ["Without the coupling, neither edge is a threefold level that lies clear of the other bands, so no split-off energy is given.", "Spins at the valence edge: the band's two branches lie within 1 meV of each other. Near Γ they have no splitting that is linear in k, or one with a coefficient under 0.05 eV Å.", "Spins at the conduction edge: the band's two branches lie within 1 meV of each other. Near Γ they have no splitting that is linear in k, or one with a coefficient under 0.05 eV Å. The fit gives about 0.006, which is too small to be resolved here."]}, "run_times": {"this_property": ["r²SCAN+SOC single point with band energies (16 atoms, 50 k-points, with a search for the band edges over many further k-points): 36 s on 16 vCPUs (AMD EPYC)."]}}